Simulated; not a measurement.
{"formula": "Pd2Ag3", "space_group": "P2_1/m", "property": "plasma frequency and Fermi velocity", "method": {"name": "r²SCAN", "program": "The DFT code and BoltzTraP2 26.3.1", "known_error": "In our tests on 28 metals, its plasma frequencies missed the measured ones by 13% in the median and were mostly too high, most of all in the magnets Fe and FeSn, at 1.7 and 2.6 times the measured."}, "notes": ["BoltzTraP2 interpolated the bands from 2414 irreducible k-points. The sums over the Fermi surface are at 300 K, without spin–orbit coupling. The plasma frequency is Drude's, unscreened. All electrons are taken to have one mean free path λ, which isn't calculated. Correlations that make electrons heavier are left out."], "structure": {"cell": {"a": 7.009, "b": 2.789, "c": 9.107, "beta": 111.56}, "sites": [["Pd", "2e", 0.1043, 0.25, 0.1406], ["Pd", "2e", 0.31, 0.25, 0.4565], ["Ag", "2e", 0.0709, 0.25, 0.6583], ["Ag", "2e", 0.532, 0.25, 0.2622], ["Ag", "2e", 0.6909, 0.25, 0.0277]], "relaxed_in": "r²SCAN", "starting_structure": "a calculated one from the Alexandria database"}, "values": {"plasma_frequency_eV": 5.33, "rms_fermi_velocity_1e5_m_per_s": 6.7, "resistivity_times_mean_free_path_1e-16_ohm_m2": 12.9, "lowest_plasma_frequency_eV": 4.56, "highest_plasma_frequency_eV": 6.2, "resistivity_times_mean_free_path_along_best_axis_1e-16_ohm_m2": 9.11, "resistivity_times_mean_free_path_along_worst_axis_1e-16_ohm_m2": 17.4}, "ground_state": {"method": "r²SCAN", "program": "dft", "energy_above_hull_meV_per_atom": 72, "magnetic_order": "none"}, "notes_on_the_results": {"notes": ["The plasma frequency is 6.20 eV along b, 5.12 at 5° from a and 4.56 at 5° from the normal to the ab plane, with a root mean square of 5.33. On their own k-mesh, these sums have 0.40 states per eV and atom at the Fermi level.", "The resistivity times λ is 9.11 × 10⁻¹⁶ Ω m² along b, 15.1 at 18° from the normal to the bc plane and 17.4 at 18° from c, with a harmonic mean of 12.9.", "The remaining notes are on the crystal's structure and ground state.", "Another structure of this formula, one built by analogy with a form of Pd₂Cu₃, in space group P4/mmm, lies 33 meV per atom below the crystal."]}, "run_times": {"this_property": ["r²SCAN single point with band energies, 9 runs (10 atoms, 280 k-points): from 21 s (bands at 320 k-points) to 61 s (bands at 864 k-points) on 16 vCPUs (Intel Xeon), summing to 5.2 min.", "BoltzTraP2, band interpolation and Boltzmann transport, 4 runs (10 atoms, 9 bands): from 15 s (137 irreducible k-points) to 42 s (2,414 irreducible k-points) on 4 vCPUs (AMD EPYC), summing to 92 s.", "Together these used 90 vCPU-minutes."]}}